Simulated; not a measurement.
{"title": "Be in place of In, by its depth in InAs(110)", "sort": "surface segregation", "process": "epitaxy on InAs from the vapour, or its doping, pretreatment or contamination", "equation": "Be (deep) + In (shallow) → Be (shallow) + In (deep)", "surface": "InAs(110): unreconstructed, and the face of cleavage rather than the usual one of growth. It is clean.", "series": [{"series": "surface segregation, as the dopant changes (its sublattice: cation sites; crystal: InAs; face: (110); cover: none)", "what_changes": "the dopant", "here": "Be"}, {"series": "surface segregation, as the crystal changes (dopant: Be; its sublattice: cation sites; face: (110); cover: none)", "what_changes": "the crystal", "here": "InAs"}], "method": {"slab": "The slab has 9 atomic layers, and was built at the bulk's r²SCAN+rVV10 lattice constants. Its lowest layer is held, as is the underside's ending of H. The top's reconstruction and cover were chosen, and weren't tested against others. The dopant was relaxed from the lattice's sites. No other form, such as an interstitial, was searched for. For this record DFT relaxed all but the 24 held atoms of the slab's 120 (BeIn₅₃As₅₄H₁₂), in a periodic cell of 12.90 by 12.17 Å at 90° (1.57 nm²) that is 32.5 Å high.", "dft": "Plane-wave PAW DFT in our DFT code, with a cutoff of 510 eV (around which the plane waves fade out), a 2×2 mesh of k-points shifted from Γ by 0.5 and 0.5 of a step, Gaussian smearing of 0.02 eV and a dipole correction. Structures were converged on r²SCAN+rVV10's own forces, to 0.03 eV/Å unless a doubt says otherwise, by our optimiser, in which a learned potential only chooses the next point. Each energy is then a single point with a search for lower electronic states, magnetic ones included. The values in HSE06-D3(BJ), rev-vdW-DF2 and RPBE are such single points on r²SCAN+rVV10's structures, and not those methods' own minima or saddles. RPBE has no dispersion term, so can put a state that dispersion binds, as it does a large adsorbed molecule, far too high.", "search": "Each slab was relaxed by DFT from the built lattice, with no search for rebuilt forms, so a lower form may exist.", "warnings": "The optimiser's points go through the program's interface for dynamics, which can warn of a trajectory's energy whenever the search jumps to an unrelated structure. A real change of electronic state at a given structure shows against its single point, and is then listed as a doubt."}, "known_errors": ["This sort of step missed our check against measurements. Against 6 measured segregation enthalpies on Si(001) and Ge(001), r²SCAN+rVV10 was off by 0.29 eV on average (53% of their mean size), and too low in 4. On the same structures the error was 0.30 eV (53%) in HSE06-D3(BJ), 0.26 eV (47%) in rev-vdW-DF2, 0.28 eV (51%) in RPBE. Of 9 differences over 0.3 eV between those cases, r²SCAN+rVV10 had the right sign in 8, and was off by 0.39 eV (72%) on average. The references are all one laboratory's, from growth that may not have reached equilibrium, and no compound was checked.", "On our structures, mostly of non-metals, VASP's single points repeated 133 of r²SCAN+rVV10's barriers to 0.008 eV on average (1% of their mean size), and 159 reaction energies to 0.012 eV (1%). A finer k-mesh moved such values by under 0.01 eV on average (under 1%), and by 0.17 eV at most.", "Segregation energies can depend more on the k-mesh than that average, where the dopant gives a carrier. A dopant can also give its carrier to the surface's own states, and its energy then needn't have levelled off by the deep reference's layer.", "Energies are electronic ones, extrapolated to no smearing, with no zero-point, thermal or entropy terms and no spin–orbit coupling. They hold for this slab and coverage, and the slab's size wasn't varied for this case."], "doubts": ["Some of these results are doubtful; see the notes after them."], "values": [{"quantity": "segregation energy to the top atomic layer", "definition": "The neutral slab's energy with the Be atom there, less that with it in the sixth atomic layer, so it's negative where the shallower site is favoured. There is one Be atom to 157 Å² of the face, so neither state is the dilute bulk's. A state whose carrier was spread out was also relaxed from the structure and moments of one in which it's trapped.", "eV": {"r²SCAN+rVV10": 0.05, "HSE06-D3(BJ)": -0.1, "rev-vdW-DF2": 0.37, "RPBE": 0.33}, "agreement": "The slab's 3 methods with dispersion disagree on the sign, and span 0.47 eV. RPBE, without dispersion, has the same sign as r²SCAN+rVV10."}, {"quantity": "segregation energy to the second atomic layer", "definition": "As for the value before, at this site.", "eV": {"r²SCAN+rVV10": 0.04, "HSE06-D3(BJ)": -0.19, "rev-vdW-DF2": 0.25, "RPBE": 0.25}, "agreement": "The slab's 3 methods with dispersion disagree on the sign, and span 0.44 eV. RPBE, without dispersion, has the same sign as r²SCAN+rVV10."}, {"quantity": "segregation energy to the third atomic layer", "definition": "As for the value before, at this site.", "eV": {"r²SCAN+rVV10": -0.01, "HSE06-D3(BJ)": -0.03, "rev-vdW-DF2": 0.0, "RPBE": 0.0}, "agreement": "The slab's 3 methods with dispersion span 0.03 eV."}, {"quantity": "segregation energy to the fourth atomic layer", "definition": "As for the value before, at this site.", "eV": {"r²SCAN+rVV10": -0.02, "HSE06-D3(BJ)": -0.03, "rev-vdW-DF2": -0.01, "RPBE": 0.0}, "agreement": "The slab's 3 methods with dispersion agree on the sign, and span 0.02 eV."}], "notes": ["HSE06-D3(BJ)'s values are less sure, since the program warned of the state “Be in the third atomic layer”, the state “Be in the fourth atomic layer” and the state “Be in the sixth atomic layer” (gap may close).", "In HSE06-D3(BJ) the atoms' moments differ much from r²SCAN+rVV10's in the state “Be in the third atomic layer”, the state “Be in the fourth atomic layer” and the state “Be in the sixth atomic layer”."], "states": {"about": "All of these are r²SCAN+rVV10's, unless a key names another method. An atom's number is its place in the cell, and a bonded neighbour is any atom within about 1.3 times the sum of the covalent radii, which at a saddle can be a mere contact. Atoms' moments are Hirshfeld's. A slab's gap and edges are those of the whole thin slab at its k-points, surface states and underside included, so they aren't the material's own. Those points omit Γ, so they can overstate even the slab's gap, and serve only to compare states. The dipole is the whole cell's, and is positive where its positive end is on top.", "each": [{"state": "Be in the top atomic layer", "formula": "BeIn₅₃As₅₄H₁₂", "forms_relaxed_by_dft": 1, "bonded_neighbours_Å": {"Be8": "As20 2.21, As4 2.21, As5 2.30"}, "bader_charges_e": {"Be8": 1.57}, "moments_muB": {"cell": 1.0, "As5": 0.65}, "gap_eV": {"r²SCAN+rVV10": 0.54, "HSE06-D3(BJ)": 0.89}, "band_edges_from_the_vacuum_eV": {"r²SCAN+rVV10": {"highest_filled": -5.24, "lowest_empty": -4.7}, "HSE06-D3(BJ)": {"highest_filled": -5.36, "lowest_empty": -4.47}}, "dipole_e_Å": 0.11, "positions_Å": "As4 2.41 4.48 24.79; As5 6.20 4.80 24.37; Be8 4.10 5.66 23.99; As20 4.29 7.36 22.58"}, {"state": "Be in the second atomic layer", "formula": "BeIn₅₃As₅₄H₁₂", "forms_relaxed_by_dft": 1, "bonded_neighbours_Å": {"Be16": "As4 2.25, As13 2.30, As14 2.30, As28 2.34"}, "bader_charges_e": {"Be16": 1.57}, "moments_muB": {"cell": 1.0, "As4": 0.62}, "gap_eV": {"r²SCAN+rVV10": 0.48, "HSE06-D3(BJ)": 0.82}, "band_edges_from_the_vacuum_eV": {"r²SCAN+rVV10": {"highest_filled": -5.13, "lowest_empty": -4.65}, "HSE06-D3(BJ)": {"highest_filled": -5.24, "lowest_empty": -4.42}}, "dipole_e_Å": 0.22, "positions_Å": "As4 2.15 4.29 24.04; As13 0.22 1.58 22.38; As14 4.08 1.58 22.38; Be16 2.15 2.82 22.32; As28 2.15 4.30 20.52"}, {"state": "Be in the third atomic layer", "formula": "BeIn₅₃As₅₄H₁₂", "forms_relaxed_by_dft": 2, "bonded_neighbours_Å": {"Be32": "As44 2.30, As20 2.31, As29 2.34, As28 2.34"}, "bader_charges_e": {"Be32": 1.57}, "gap_eV": {"r²SCAN+rVV10": 0.0, "HSE06-D3(BJ)": 0.08}, "dipole_e_Å": -0.02, "positions_Å": "As20 4.31 7.41 22.08; As28 2.40 4.66 20.30; As29 6.22 4.66 20.30; Be32 4.31 6.01 20.25; As44 4.30 7.34 18.36"}, {"state": "Be in the fourth atomic layer", "formula": "BeIn₅₃As₅₄H₁₂", "forms_relaxed_by_dft": 2, "bonded_neighbours_Å": {"Be40": "As28 2.31, As52 2.33, As38 2.33, As37 2.33"}, "bader_charges_e": {"Be40": 1.57}, "gap_eV": {"r²SCAN+rVV10": 0.0, "HSE06-D3(BJ)": 0.07}, "dipole_e_Å": 0.06, "positions_Å": "As28 2.16 4.29 20.03; As37 0.25 1.63 18.11; As38 4.06 1.63 18.11; Be40 2.16 2.96 18.14; As52 2.15 4.29 16.23"}, {"state": "Be in the sixth atomic layer", "formula": "BeIn₅₃As₅₄H₁₂", "forms_relaxed_by_dft": 2, "bonded_neighbours_Å": {"Be64": "As52 2.32, As76 2.32, As62 2.33, As61 2.33"}, "bader_charges_e": {"Be64": 1.57}, "gap_eV": {"r²SCAN+rVV10": 0.0, "HSE06-D3(BJ)": 0.07}, "dipole_e_Å": 0.21, "positions_Å": "As52 2.15 4.30 15.70; As61 0.24 1.62 13.83; As62 4.06 1.62 13.83; Be64 2.15 2.96 13.81; As76 2.15 4.27 11.90"}]}, "notes_on_the_results": {"doubts": ["In the deep reference the dopant's carrier is spread out, while with the dopant in some shallower sites it's trapped on one other atom. Those values include that trapping, which a hybrid tends to favour."]}, "run_times": ["r²SCAN+rVV10 relaxation in our DFT code, with the learned potential PET-MAD choosing the steps, 8 runs (120 atoms): 470 to 1,100 s each on 32 vCPUs (AMD EPYC, Intel Xeon).", "r²SCAN+rVV10 single point in our DFT code, with a search for lower electronic states, 8 runs (120 atoms): 219 to 805 s each on 32 vCPUs (AMD EPYC, Intel Xeon).", "rev-vdW-DF2 single point in our DFT code, with a search for lower electronic states, 5 runs (120 atoms): 143 to 408 s each on 32 vCPUs (AMD EPYC, Intel Xeon).", "RPBE single point in our DFT code, with a search for lower electronic states, 5 runs (120 atoms): 142 to 317 s each on 32 vCPUs (AMD EPYC, Intel Xeon).", "HSE06-D3(BJ) single point in our DFT code, with a search for lower electronic states, 5 runs (120 atoms): 41 to 50 s each on one H100."]}